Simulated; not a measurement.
{"formula": "Sr5CaO6", "space_group": "C2/m", "property": "elastic stiffness", "method": {"name": "r²SCAN, from the stresses under strains of about 1% with the atoms relaxed, at 0 K", "program": "dft", "known_error": "In our tests of r²SCAN on semiconductors and insulators without moments, the bulk modulus was typically 6% from the measured one (167 crystals), and the shear modulus 4%, mostly too high (57)."}, "notes": ["The constants are the independent ones, in Voigt's notation, with x along a and y in the plane of a and b.", "The first three moduli are a polycrystal's, as Hill's means of Reuss's and Voigt's bounds, and they give the sound speeds and the Debye temperature. The hydrostatic bulk modulus is a single crystal's, in the limit of zero pressure. The minimum conductivity is Cahill's estimate of what vibrations alone would carry in the same solid fully disordered, at high temperature, and isn't the crystal's.", "An elastically stable crystal can still have unstable vibrations.", "The remaining notes are on the crystal's structure and ground state.", "The gap in r²SCAN is typically 20 to 30% too narrow, by our tests."], "values": {"bulk_modulus_GPa": 96.3, "shear_modulus_GPa": 62.1, "young_modulus_GPa": 153, "poisson_ratio": 0.23, "elastically_stable": true, "elastic_constants_GPa": {"C11": 178, "C12": 54.4, "C13": 57.6, "C22": 177, "C23": 57.4, "C33": 174, "C44": 65.0, "C55": 65.5, "C66": 61.3, "C15": -5.3, "C25": 4.8, "C35": -0.2, "C46": 4.9}, "density_g_per_cm3": 4.78, "hydrostatic_bulk_modulus_GPa": 96.3, "bulk_modulus_bounds_GPa": [96.3, 96.3], "shear_modulus_bounds_GPa": [61.9, 62.3], "universal_anisotropy_index": 0.03, "bulk_over_shear_modulus": 1.55, "young_moduli_along_x_y_z_GPa": [150, 149, 145], "linear_compressibilities_along_x_y_z_per_TPa": [3.44, 3.47, 3.47], "longitudinal_sound_speed_km_per_s": 6.12, "transverse_sound_speed_km_per_s": 3.6, "mean_sound_speed_km_per_s": 3.99, "debye_temperature_K": 466, "minimum_lattice_thermal_conductivity_W_per_m_K": 1.1}, "structure": {"cell": {"a": 6.251, "b": 10.829, "c": 6.247, "beta": 109.48}, "sites": [["Sr", "2a", 0, 0, 0], ["Sr", "4g", 0, 0.3349, 0], ["Sr", "4h", 0, 0.1669, 0.5], ["Ca", "2d", 0, 0.5, 0.5], ["O", "4i", 0.2581, 0, 0.744], ["O", "8j", 0.2436, 0.3383, 0.7456]], "relaxed_in": "r²SCAN", "starting_structure": "a calculated one from the Alexandria database"}, "ground_state": {"method": "r²SCAN", "program": "dft", "energy_above_hull_meV_per_atom": 17, "magnetic_order": "none"}, "run_times": {"this_property": ["r²SCAN relaxation in a fixed cell for the elastic constants, 8 runs (12 atoms, 96 k-points): from 8 s to 13 s (both of those: 3 steps) on 16 vCPUs (AMD EPYC), summing to 84 s."]}}